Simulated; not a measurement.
{"series": "XPS shifts: perfect cells of amorphous In–Ga–Zn oxide (In:Ga:Zn = 1:3:6)", "what_changes": "the cell, or the atom", "about": "These values are gathered from the members' own records, and the series may have further members that aren't given here. A pair of members is compared in the methods that have both. The methods disagree on it if two put it in opposite orders, each by more than any stated margin, and it's otherwise too close to tell if one is within that margin. Signs are counted likewise. A percentage is null where the mean size is within the margin. Agreement between methods doesn't show that they're right.", "quantities": [{"quantity": "the binding energy of O 1s less In 3d's, less the same in crystalline In₂O₃, in eV", "methods_and_checks": ["Plane-wave PAW DFT in VASP 6.6.1, with the potentials In_d, Ga_d_GW, Zn, O and H, at 450 eV, in a periodic amorphous cell of about 72 metal atoms, made self-consistent at the one k-point (¼, ¼, ¼). Each run begins with a rough one in PBEsol, which in a charged cell gives a BRMIX warning, as it starts from neutral atoms. Every run is a single point at a structure that r²SCAN relaxed in our DFT code, in a cell that a learned potential had quenched. r²SCAN and LAK are meta-GGAs, and HSE06 is a screened hybrid. A shift is a core electron's binding energy, as XPS sees it, less its element's mean in the perfect cell. An initial-state shift has no hole, and is that of the depth of r²SCAN's 1s level, for the metals too. A shift with the hole comes from the cost in total energy of taking an electron from one atom's O 1s, In 3d, Ga 2p or Zn 2p shell and out of the cell, while the valence electrons relax, without spin, and the atoms and the other core electrons are held. That cost less the 1s level's depth is set against its mean over eight O, or two atoms of that metal, drawn at random from the perfect cell, and the difference is added to the initial-state shift. So a cell's drawn atoms of one element have the same mean shift in every method, and the methods' agreement on the metals is partly by construction. The crystals were relaxed in r²SCAN in VASP, and then run likewise. In, Ga and Zn count as bonded to O within 2.65, 2.35 and 2.5 Å, and to H within 2.45, 2.2 and 2.25, and H to O within 1.3. An initial-state shift can have the wrong sign beside a defect: in our first 450 or so defects, r²SCAN's hole added 0.4 to 1.0 eV at a hydroxyl, and took 0.3 to 1.0 eV from a metal with trapped electrons, 0.2 ± 0.1 from a hydride's metal and 0.1 ± 0.2 from an O beside a vacancy. Beside a charged defect that was alone, with no free carriers, the shifts would be roughly 0.2 eV higher for each positive charge and lower for each negative one, which can be 100% of them, and that isn't added. The few drawn atoms leave the zero of the shifts with a hole unsure by about 0.04 eV, or 8% of a shift of 0.5 eV. In five defects' cells, a cutoff of 600 eV or four k-points moved r²SCAN's shifts by at most 0.01 eV, or 2% of their mean size. Between gases, such shifts were within about 5% of those of PySCF with all electrons, though each metal had only two or three gases. No larger cell was tried, and no second code has repeated a film. Against hydroxyls' measured O 1s shifts in eight crystalline hydroxides and oxyhydroxides, r²SCAN's were 14% (0.16 eV) off on average, mostly too small, which passes our bar of 25%. LAK's and HSE06's were 12% off. In amorphous InGaZnO₄, ZnGa₂O₄ and ZnAl₂O₄, seven separations of O 1s from a metal's line, less the same in that metal's own oxide, were 92% (0.23 eV) off in r²SCAN, which misses that bar, though the sources themselves scatter by 0.1 to 0.3 eV. The shifts of metal–metal bonds in GaSe and InSe had the right sign and were 33% too small, but are too few for a test. No shift at a vacancy or a hydride was checked."], "members": [{"member": "cell 1", "r²SCAN": 0.07, "LAK": 0.05, "HSE06": 0.01}, {"member": "cell 2", "r²SCAN": 0.21, "LAK": 0.2, "HSE06": 0.17}, {"member": "cell 3", "r²SCAN": 0.26, "LAK": 0.25, "HSE06": 0.21}, {"member": "cell 4", "r²SCAN": 0.39, "LAK": 0.35, "HSE06": 0.33}, {"member": "cell 5", "r²SCAN": 0.25, "LAK": 0.24, "HSE06": 0.19}, {"member": "cell 6", "r²SCAN": 0.14, "LAK": 0.11, "HSE06": 0.09}, {"member": "cell 7", "r²SCAN": 0.38, "LAK": 0.39, "HSE06": 0.3}, {"member": "cell 8", "r²SCAN": 0.26, "LAK": 0.27, "HSE06": 0.2}], "agreement": {"margin": 0.05, "all methods": {"on_each_member's_sign": {"agree": 7, "disagree": 0, "too_close_to_tell": 1}, "on_each_pair's_order": {"agree": 21, "disagree": 0, "too_close_to_tell": 7}}, "LAK against r²SCAN": {"on_each_member's_sign": {"agree": 7, "disagree": 0, "too_close_to_tell": 1}, "on_each_pair's_order": {"agree": 21, "disagree": 0, "too_close_to_tell": 7}, "mean_difference": -0.0125, "mean_absolute_difference_as_percent_of_the_mean_size": 7.1, "mean_absolute_difference_in_changes_between_members_as_percent_of_their_mean_size": 16.1}, "HSE06 against r²SCAN": {"on_each_member's_sign": {"agree": 7, "disagree": 0, "too_close_to_tell": 1}, "on_each_pair's_order": {"agree": 21, "disagree": 0, "too_close_to_tell": 7}, "mean_difference": -0.0575, "mean_absolute_difference_as_percent_of_the_mean_size": 23.5, "mean_absolute_difference_in_changes_between_members_as_percent_of_their_mean_size": 10.0}}}, {"quantity": "the binding energy of O 1s less Ga 2p's, less the same in crystalline β-Ga₂O₃, in eV", "methods_and_checks": ["Plane-wave PAW DFT in VASP 6.6.1, with the potentials In_d, Ga_d_GW, Zn, O and H, at 450 eV, in a periodic amorphous cell of about 72 metal atoms, made self-consistent at the one k-point (¼, ¼, ¼). Each run begins with a rough one in PBEsol, which in a charged cell gives a BRMIX warning, as it starts from neutral atoms. Every run is a single point at a structure that r²SCAN relaxed in our DFT code, in a cell that a learned potential had quenched. r²SCAN and LAK are meta-GGAs, and HSE06 is a screened hybrid. A shift is a core electron's binding energy, as XPS sees it, less its element's mean in the perfect cell. An initial-state shift has no hole, and is that of the depth of r²SCAN's 1s level, for the metals too. A shift with the hole comes from the cost in total energy of taking an electron from one atom's O 1s, In 3d, Ga 2p or Zn 2p shell and out of the cell, while the valence electrons relax, without spin, and the atoms and the other core electrons are held. That cost less the 1s level's depth is set against its mean over eight O, or two atoms of that metal, drawn at random from the perfect cell, and the difference is added to the initial-state shift. So a cell's drawn atoms of one element have the same mean shift in every method, and the methods' agreement on the metals is partly by construction. The crystals were relaxed in r²SCAN in VASP, and then run likewise. In, Ga and Zn count as bonded to O within 2.65, 2.35 and 2.5 Å, and to H within 2.45, 2.2 and 2.25, and H to O within 1.3. An initial-state shift can have the wrong sign beside a defect: in our first 450 or so defects, r²SCAN's hole added 0.4 to 1.0 eV at a hydroxyl, and took 0.3 to 1.0 eV from a metal with trapped electrons, 0.2 ± 0.1 from a hydride's metal and 0.1 ± 0.2 from an O beside a vacancy. Beside a charged defect that was alone, with no free carriers, the shifts would be roughly 0.2 eV higher for each positive charge and lower for each negative one, which can be 100% of them, and that isn't added. The few drawn atoms leave the zero of the shifts with a hole unsure by about 0.04 eV, or 8% of a shift of 0.5 eV. In five defects' cells, a cutoff of 600 eV or four k-points moved r²SCAN's shifts by at most 0.01 eV, or 2% of their mean size. Between gases, such shifts were within about 5% of those of PySCF with all electrons, though each metal had only two or three gases. No larger cell was tried, and no second code has repeated a film. Against hydroxyls' measured O 1s shifts in eight crystalline hydroxides and oxyhydroxides, r²SCAN's were 14% (0.16 eV) off on average, mostly too small, which passes our bar of 25%. LAK's and HSE06's were 12% off. In amorphous InGaZnO₄, ZnGa₂O₄ and ZnAl₂O₄, seven separations of O 1s from a metal's line, less the same in that metal's own oxide, were 92% (0.23 eV) off in r²SCAN, which misses that bar, though the sources themselves scatter by 0.1 to 0.3 eV. The shifts of metal–metal bonds in GaSe and InSe had the right sign and were 33% too small, but are too few for a test. No shift at a vacancy or a hydride was checked."], "members": [{"member": "cell 1", "r²SCAN": -0.23, "LAK": -0.2, "HSE06": -0.27}, {"member": "cell 2", "r²SCAN": -0.16, "LAK": -0.13, "HSE06": -0.19}, {"member": "cell 3", "r²SCAN": -0.25, "LAK": -0.22, "HSE06": -0.26}, {"member": "cell 4", "r²SCAN": -0.17, "LAK": -0.18, "HSE06": -0.17}, {"member": "cell 5", "r²SCAN": -0.28, "LAK": -0.27, "HSE06": -0.3}, {"member": "cell 6", "r²SCAN": -0.17, "LAK": -0.17, "HSE06": -0.18}, {"member": "cell 7", "r²SCAN": -0.13, "LAK": -0.12, "HSE06": -0.15}, {"member": "cell 8", "r²SCAN": -0.22, "LAK": -0.21, "HSE06": -0.26}], "agreement": {"margin": 0.05, "all methods": {"on_each_member's_sign": {"agree": 8, "disagree": 0}, "on_each_pair's_order": {"agree": 10, "disagree": 0, "too_close_to_tell": 18}}, "LAK against r²SCAN": {"on_each_member's_sign": {"agree": 8, "disagree": 0}, "on_each_pair's_order": {"agree": 11, "disagree": 0, "too_close_to_tell": 17}, "mean_difference": 0.0138, "mean_absolute_difference_as_percent_of_the_mean_size": 8.1, "mean_absolute_difference_in_changes_between_members_as_percent_of_their_mean_size": 28.3}, "HSE06 against r²SCAN": {"on_each_member's_sign": {"agree": 8, "disagree": 0}, "on_each_pair's_order": {"agree": 14, "disagree": 0, "too_close_to_tell": 14}, "mean_difference": -0.0212, "mean_absolute_difference_as_percent_of_the_mean_size": 10.6, "mean_absolute_difference_in_changes_between_members_as_percent_of_their_mean_size": 28.3}}}, {"quantity": "the binding energy of O 1s less Zn 2p's, less the same in crystalline ZnO, in eV", "methods_and_checks": ["Plane-wave PAW DFT in VASP 6.6.1, with the potentials In_d, Ga_d_GW, Zn, O and H, at 450 eV, in a periodic amorphous cell of about 72 metal atoms, made self-consistent at the one k-point (¼, ¼, ¼). Each run begins with a rough one in PBEsol, which in a charged cell gives a BRMIX warning, as it starts from neutral atoms. Every run is a single point at a structure that r²SCAN relaxed in our DFT code, in a cell that a learned potential had quenched. r²SCAN and LAK are meta-GGAs, and HSE06 is a screened hybrid. A shift is a core electron's binding energy, as XPS sees it, less its element's mean in the perfect cell. An initial-state shift has no hole, and is that of the depth of r²SCAN's 1s level, for the metals too. A shift with the hole comes from the cost in total energy of taking an electron from one atom's O 1s, In 3d, Ga 2p or Zn 2p shell and out of the cell, while the valence electrons relax, without spin, and the atoms and the other core electrons are held. That cost less the 1s level's depth is set against its mean over eight O, or two atoms of that metal, drawn at random from the perfect cell, and the difference is added to the initial-state shift. So a cell's drawn atoms of one element have the same mean shift in every method, and the methods' agreement on the metals is partly by construction. The crystals were relaxed in r²SCAN in VASP, and then run likewise. In, Ga and Zn count as bonded to O within 2.65, 2.35 and 2.5 Å, and to H within 2.45, 2.2 and 2.25, and H to O within 1.3. An initial-state shift can have the wrong sign beside a defect: in our first 450 or so defects, r²SCAN's hole added 0.4 to 1.0 eV at a hydroxyl, and took 0.3 to 1.0 eV from a metal with trapped electrons, 0.2 ± 0.1 from a hydride's metal and 0.1 ± 0.2 from an O beside a vacancy. Beside a charged defect that was alone, with no free carriers, the shifts would be roughly 0.2 eV higher for each positive charge and lower for each negative one, which can be 100% of them, and that isn't added. The few drawn atoms leave the zero of the shifts with a hole unsure by about 0.04 eV, or 8% of a shift of 0.5 eV. In five defects' cells, a cutoff of 600 eV or four k-points moved r²SCAN's shifts by at most 0.01 eV, or 2% of their mean size. Between gases, such shifts were within about 5% of those of PySCF with all electrons, though each metal had only two or three gases. No larger cell was tried, and no second code has repeated a film. Against hydroxyls' measured O 1s shifts in eight crystalline hydroxides and oxyhydroxides, r²SCAN's were 14% (0.16 eV) off on average, mostly too small, which passes our bar of 25%. LAK's and HSE06's were 12% off. In amorphous InGaZnO₄, ZnGa₂O₄ and ZnAl₂O₄, seven separations of O 1s from a metal's line, less the same in that metal's own oxide, were 92% (0.23 eV) off in r²SCAN, which misses that bar, though the sources themselves scatter by 0.1 to 0.3 eV. The shifts of metal–metal bonds in GaSe and InSe had the right sign and were 33% too small, but are too few for a test. No shift at a vacancy or a hydride was checked."], "members": [{"member": "cell 1", "r²SCAN": -0.22, "LAK": -0.24, "HSE06": -0.22}, {"member": "cell 2", "r²SCAN": -0.25, "LAK": -0.26, "HSE06": -0.2}, {"member": "cell 3", "r²SCAN": -0.24, "LAK": -0.23, "HSE06": -0.21}, {"member": "cell 4", "r²SCAN": -0.25, "LAK": -0.25, "HSE06": -0.22}, {"member": "cell 5", "r²SCAN": -0.3, "LAK": -0.27, "HSE06": -0.28}, {"member": "cell 6", "r²SCAN": -0.26, "LAK": -0.24, "HSE06": -0.23}, {"member": "cell 7", "r²SCAN": -0.24, "LAK": -0.22, "HSE06": -0.24}, {"member": "cell 8", "r²SCAN": -0.32, "LAK": -0.28, "HSE06": -0.28}], "agreement": {"margin": 0.05, "all methods": {"on_each_member's_sign": {"agree": 8, "disagree": 0}, "on_each_pair's_order": {"agree": 0, "disagree": 0, "too_close_to_tell": 28}}, "LAK against r²SCAN": {"on_each_member's_sign": {"agree": 8, "disagree": 0}, "on_each_pair's_order": {"agree": 1, "disagree": 0, "too_close_to_tell": 27}, "mean_difference": 0.0112, "mean_absolute_difference_as_percent_of_the_mean_size": 7.2, "mean_absolute_difference_in_changes_between_members_as_percent_of_their_mean_size": null}, "HSE06 against r²SCAN": {"on_each_member's_sign": {"agree": 8, "disagree": 0}, "on_each_pair's_order": {"agree": 6, "disagree": 0, "too_close_to_tell": 22}, "mean_difference": 0.025, "mean_absolute_difference_as_percent_of_the_mean_size": 9.6, "mean_absolute_difference_in_changes_between_members_as_percent_of_their_mean_size": null}}}, {"quantity": "the Ga 2p shift of an atom drawn at random, with the hole, in eV", "methods_and_checks": ["Plane-wave PAW DFT in VASP 6.6.1, with the potentials In_d, Ga_d_GW, Zn, O and H, at 450 eV, in a periodic amorphous cell of about 72 metal atoms, made self-consistent at the one k-point (¼, ¼, ¼). Each run begins with a rough one in PBEsol, which in a charged cell gives a BRMIX warning, as it starts from neutral atoms. Every run is a single point at a structure that r²SCAN relaxed in our DFT code, in a cell that a learned potential had quenched. r²SCAN and LAK are meta-GGAs, and HSE06 is a screened hybrid. A shift is a core electron's binding energy, as XPS sees it, less its element's mean in the perfect cell. An initial-state shift has no hole, and is that of the depth of r²SCAN's 1s level, for the metals too. A shift with the hole comes from the cost in total energy of taking an electron from one atom's O 1s, In 3d, Ga 2p or Zn 2p shell and out of the cell, while the valence electrons relax, without spin, and the atoms and the other core electrons are held. That cost less the 1s level's depth is set against its mean over eight O, or two atoms of that metal, drawn at random from the perfect cell, and the difference is added to the initial-state shift. So a cell's drawn atoms of one element have the same mean shift in every method, and the methods' agreement on the metals is partly by construction. The crystals were relaxed in r²SCAN in VASP, and then run likewise. In, Ga and Zn count as bonded to O within 2.65, 2.35 and 2.5 Å, and to H within 2.45, 2.2 and 2.25, and H to O within 1.3. An initial-state shift can have the wrong sign beside a defect: in our first 450 or so defects, r²SCAN's hole added 0.4 to 1.0 eV at a hydroxyl, and took 0.3 to 1.0 eV from a metal with trapped electrons, 0.2 ± 0.1 from a hydride's metal and 0.1 ± 0.2 from an O beside a vacancy. Beside a charged defect that was alone, with no free carriers, the shifts would be roughly 0.2 eV higher for each positive charge and lower for each negative one, which can be 100% of them, and that isn't added. The few drawn atoms leave the zero of the shifts with a hole unsure by about 0.04 eV, or 8% of a shift of 0.5 eV. In five defects' cells, a cutoff of 600 eV or four k-points moved r²SCAN's shifts by at most 0.01 eV, or 2% of their mean size. Between gases, such shifts were within about 5% of those of PySCF with all electrons, though each metal had only two or three gases. No larger cell was tried, and no second code has repeated a film. Against hydroxyls' measured O 1s shifts in eight crystalline hydroxides and oxyhydroxides, r²SCAN's were 14% (0.16 eV) off on average, mostly too small, which passes our bar of 25%. LAK's and HSE06's were 12% off. In amorphous InGaZnO₄, ZnGa₂O₄ and ZnAl₂O₄, seven separations of O 1s from a metal's line, less the same in that metal's own oxide, were 92% (0.23 eV) off in r²SCAN, which misses that bar, though the sources themselves scatter by 0.1 to 0.3 eV. The shifts of metal–metal bonds in GaSe and InSe had the right sign and were 33% too small, but are too few for a test. No shift at a vacancy or a hydride was checked."], "members": [{"member": "cell 1, Ga 26 (4 O)", "r²SCAN": -0.02, "LAK": -0.01, "HSE06": -0.01}, {"member": "cell 1, Ga 7 (4 O)", "r²SCAN": -0.35, "LAK": -0.36, "HSE06": -0.37}, {"member": "cell 2, Ga 22 (4 O)", "r²SCAN": 0.36, "LAK": 0.38, "HSE06": 0.36}, {"member": "cell 2, Ga 23 (4 O)", "r²SCAN": 0.04, "LAK": 0.03, "HSE06": 0.04}, {"member": "cell 3, Ga 13 (4 O)", "r²SCAN": -0.13, "LAK": -0.15, "HSE06": -0.12}, {"member": "cell 3, Ga 9 (4 O)", "r²SCAN": -0.15, "LAK": -0.13, "HSE06": -0.16}, {"member": "cell 4, Ga 14 (5 O)", "r²SCAN": -0.25, "LAK": -0.25, "HSE06": -0.25}, {"member": "cell 4, Ga 7 (5 O)", "r²SCAN": 0.0, "LAK": 0.01, "HSE06": 0.0}, {"member": "cell 5, Ga 18 (4 O)", "r²SCAN": 0.19, "LAK": 0.19, "HSE06": 0.19}, {"member": "cell 5, Ga 25 (4 O)", "r²SCAN": 0.08, "LAK": 0.08, "HSE06": 0.08}, {"member": "cell 6, Ga 20 (4 O)", "r²SCAN": 0.38, "LAK": 0.41, "HSE06": 0.41}, {"member": "cell 6, Ga 27 (4 O)", "r²SCAN": -0.28, "LAK": -0.3, "HSE06": -0.3}, {"member": "cell 7, Ga 11 (5 O)", "r²SCAN": -0.22, "LAK": -0.2, "HSE06": -0.24}, {"member": "cell 7, Ga 8 (4 O)", "r²SCAN": 0.07, "LAK": 0.05, "HSE06": 0.09}, {"member": "cell 8, Ga 11 (4 O)", "r²SCAN": 0.02, "LAK": 0.03, "HSE06": 0.01}, {"member": "cell 8, Ga 15 (4 O)", "r²SCAN": 0.18, "LAK": 0.18, "HSE06": 0.19}], "agreement": {"margin": 0.05, "all methods": {"on_each_member's_sign": {"agree": 11, "disagree": 0, "too_close_to_tell": 5}, "on_each_pair's_order": {"agree": 102, "disagree": 0, "too_close_to_tell": 18}}, "LAK against r²SCAN": {"on_each_member's_sign": {"agree": 11, "disagree": 0, "too_close_to_tell": 5}, "on_each_pair's_order": {"agree": 102, "disagree": 0, "too_close_to_tell": 18}, "mean_difference": 0.0025, "mean_absolute_difference_as_percent_of_the_mean_size": 7.4, "mean_absolute_difference_in_changes_between_members_as_percent_of_their_mean_size": 7.2}, "HSE06 against r²SCAN": {"on_each_member's_sign": {"agree": 12, "disagree": 0, "too_close_to_tell": 4}, "on_each_pair's_order": {"agree": 105, "disagree": 0, "too_close_to_tell": 15}, "mean_difference": 0.0, "mean_absolute_difference_as_percent_of_the_mean_size": 5.9, "mean_absolute_difference_in_changes_between_members_as_percent_of_their_mean_size": 6.3}}}, {"quantity": "the In 3d shift of an atom drawn at random, with the hole, in eV", "methods_and_checks": ["Plane-wave PAW DFT in VASP 6.6.1, with the potentials In_d, Ga_d_GW, Zn, O and H, at 450 eV, in a periodic amorphous cell of about 72 metal atoms, made self-consistent at the one k-point (¼, ¼, ¼). Each run begins with a rough one in PBEsol, which in a charged cell gives a BRMIX warning, as it starts from neutral atoms. Every run is a single point at a structure that r²SCAN relaxed in our DFT code, in a cell that a learned potential had quenched. r²SCAN and LAK are meta-GGAs, and HSE06 is a screened hybrid. A shift is a core electron's binding energy, as XPS sees it, less its element's mean in the perfect cell. An initial-state shift has no hole, and is that of the depth of r²SCAN's 1s level, for the metals too. A shift with the hole comes from the cost in total energy of taking an electron from one atom's O 1s, In 3d, Ga 2p or Zn 2p shell and out of the cell, while the valence electrons relax, without spin, and the atoms and the other core electrons are held. That cost less the 1s level's depth is set against its mean over eight O, or two atoms of that metal, drawn at random from the perfect cell, and the difference is added to the initial-state shift. So a cell's drawn atoms of one element have the same mean shift in every method, and the methods' agreement on the metals is partly by construction. The crystals were relaxed in r²SCAN in VASP, and then run likewise. In, Ga and Zn count as bonded to O within 2.65, 2.35 and 2.5 Å, and to H within 2.45, 2.2 and 2.25, and H to O within 1.3. An initial-state shift can have the wrong sign beside a defect: in our first 450 or so defects, r²SCAN's hole added 0.4 to 1.0 eV at a hydroxyl, and took 0.3 to 1.0 eV from a metal with trapped electrons, 0.2 ± 0.1 from a hydride's metal and 0.1 ± 0.2 from an O beside a vacancy. Beside a charged defect that was alone, with no free carriers, the shifts would be roughly 0.2 eV higher for each positive charge and lower for each negative one, which can be 100% of them, and that isn't added. The few drawn atoms leave the zero of the shifts with a hole unsure by about 0.04 eV, or 8% of a shift of 0.5 eV. In five defects' cells, a cutoff of 600 eV or four k-points moved r²SCAN's shifts by at most 0.01 eV, or 2% of their mean size. Between gases, such shifts were within about 5% of those of PySCF with all electrons, though each metal had only two or three gases. No larger cell was tried, and no second code has repeated a film. Against hydroxyls' measured O 1s shifts in eight crystalline hydroxides and oxyhydroxides, r²SCAN's were 14% (0.16 eV) off on average, mostly too small, which passes our bar of 25%. LAK's and HSE06's were 12% off. In amorphous InGaZnO₄, ZnGa₂O₄ and ZnAl₂O₄, seven separations of O 1s from a metal's line, less the same in that metal's own oxide, were 92% (0.23 eV) off in r²SCAN, which misses that bar, though the sources themselves scatter by 0.1 to 0.3 eV. The shifts of metal–metal bonds in GaSe and InSe had the right sign and were 33% too small, but are too few for a test. No shift at a vacancy or a hydride was checked."], "members": [{"member": "cell 1, In 2 (5 O)", "r²SCAN": -0.09, "LAK": -0.1, "HSE06": -0.08}, {"member": "cell 1, In 5 (6 O)", "r²SCAN": -0.15, "LAK": -0.14, "HSE06": -0.16}, {"member": "cell 2, In 1 (5 O)", "r²SCAN": 0.26, "LAK": 0.25, "HSE06": 0.28}, {"member": "cell 2, In 5 (6 O)", "r²SCAN": -0.13, "LAK": -0.12, "HSE06": -0.15}, {"member": "cell 3, In 3 (5 O)", "r²SCAN": 0.16, "LAK": 0.17, "HSE06": 0.19}, {"member": "cell 3, In 6 (6 O)", "r²SCAN": 0.01, "LAK": 0.0, "HSE06": -0.02}, {"member": "cell 4, In 0 (6 O)", "r²SCAN": 0.23, "LAK": 0.23, "HSE06": 0.24}, {"member": "cell 4, In 3 (6 O)", "r²SCAN": 0.42, "LAK": 0.43, "HSE06": 0.42}, {"member": "cell 5, In 1 (6 O)", "r²SCAN": 0.41, "LAK": 0.43, "HSE06": 0.41}, {"member": "cell 5, In 3 (5 O)", "r²SCAN": -0.01, "LAK": -0.02, "HSE06": -0.01}, {"member": "cell 6, In 2 (6 O)", "r²SCAN": -0.25, "LAK": -0.26, "HSE06": -0.29}, {"member": "cell 6, In 3 (5 O)", "r²SCAN": 0.41, "LAK": 0.41, "HSE06": 0.44}, {"member": "cell 7, In 0 (4 O)", "r²SCAN": 0.34, "LAK": 0.32, "HSE06": 0.36}, {"member": "cell 7, In 4 (5 O)", "r²SCAN": 0.01, "LAK": 0.03, "HSE06": -0.01}, {"member": "cell 8, In 0 (5 O)", "r²SCAN": -0.29, "LAK": -0.31, "HSE06": -0.3}, {"member": "cell 8, In 4 (5 O)", "r²SCAN": 0.06, "LAK": 0.08, "HSE06": 0.07}], "agreement": {"margin": 0.05, "all methods": {"on_each_member's_sign": {"agree": 13, "disagree": 0, "too_close_to_tell": 3}, "on_each_pair's_order": {"agree": 105, "disagree": 0, "too_close_to_tell": 15}}, "LAK against r²SCAN": {"on_each_member's_sign": {"agree": 13, "disagree": 0, "too_close_to_tell": 3}, "on_each_pair's_order": {"agree": 107, "disagree": 0, "too_close_to_tell": 13}, "mean_difference": 0.000625, "mean_absolute_difference_as_percent_of_the_mean_size": 5.9, "mean_absolute_difference_in_changes_between_members_as_percent_of_their_mean_size": 5.7}, "HSE06 against r²SCAN": {"on_each_member's_sign": {"agree": 13, "disagree": 0, "too_close_to_tell": 3}, "on_each_pair's_order": {"agree": 106, "disagree": 0, "too_close_to_tell": 14}, "mean_difference": 0.0, "mean_absolute_difference_as_percent_of_the_mean_size": 8.0, "mean_absolute_difference_in_changes_between_members_as_percent_of_their_mean_size": 8.6}}}, {"quantity": "the O 1s shift of an atom drawn at random, with the hole, in eV", "methods_and_checks": ["Plane-wave PAW DFT in VASP 6.6.1, with the potentials In_d, Ga_d_GW, Zn, O and H, at 450 eV, in a periodic amorphous cell of about 72 metal atoms, made self-consistent at the one k-point (¼, ¼, ¼). Each run begins with a rough one in PBEsol, which in a charged cell gives a BRMIX warning, as it starts from neutral atoms. Every run is a single point at a structure that r²SCAN relaxed in our DFT code, in a cell that a learned potential had quenched. r²SCAN and LAK are meta-GGAs, and HSE06 is a screened hybrid. A shift is a core electron's binding energy, as XPS sees it, less its element's mean in the perfect cell. An initial-state shift has no hole, and is that of the depth of r²SCAN's 1s level, for the metals too. A shift with the hole comes from the cost in total energy of taking an electron from one atom's O 1s, In 3d, Ga 2p or Zn 2p shell and out of the cell, while the valence electrons relax, without spin, and the atoms and the other core electrons are held. That cost less the 1s level's depth is set against its mean over eight O, or two atoms of that metal, drawn at random from the perfect cell, and the difference is added to the initial-state shift. So a cell's drawn atoms of one element have the same mean shift in every method, and the methods' agreement on the metals is partly by construction. The crystals were relaxed in r²SCAN in VASP, and then run likewise. In, Ga and Zn count as bonded to O within 2.65, 2.35 and 2.5 Å, and to H within 2.45, 2.2 and 2.25, and H to O within 1.3. An initial-state shift can have the wrong sign beside a defect: in our first 450 or so defects, r²SCAN's hole added 0.4 to 1.0 eV at a hydroxyl, and took 0.3 to 1.0 eV from a metal with trapped electrons, 0.2 ± 0.1 from a hydride's metal and 0.1 ± 0.2 from an O beside a vacancy. Beside a charged defect that was alone, with no free carriers, the shifts would be roughly 0.2 eV higher for each positive charge and lower for each negative one, which can be 100% of them, and that isn't added. The few drawn atoms leave the zero of the shifts with a hole unsure by about 0.04 eV, or 8% of a shift of 0.5 eV. In five defects' cells, a cutoff of 600 eV or four k-points moved r²SCAN's shifts by at most 0.01 eV, or 2% of their mean size. Between gases, such shifts were within about 5% of those of PySCF with all electrons, though each metal had only two or three gases. No larger cell was tried, and no second code has repeated a film. Against hydroxyls' measured O 1s shifts in eight crystalline hydroxides and oxyhydroxides, r²SCAN's were 14% (0.16 eV) off on average, mostly too small, which passes our bar of 25%. LAK's and HSE06's were 12% off. In amorphous InGaZnO₄, ZnGa₂O₄ and ZnAl₂O₄, seven separations of O 1s from a metal's line, less the same in that metal's own oxide, were 92% (0.23 eV) off in r²SCAN, which misses that bar, though the sources themselves scatter by 0.1 to 0.3 eV. The shifts of metal–metal bonds in GaSe and InSe had the right sign and were 33% too small, but are too few for a test. No shift at a vacancy or a hydride was checked."], "members": [{"member": "cell 1, O 121 (InGaZn2)", "r²SCAN": -0.05, "LAK": -0.06, "HSE06": -0.02}, {"member": "cell 1, O 123 (Zn3)", "r²SCAN": -0.91, "LAK": -0.92, "HSE06": -0.98}, {"member": "cell 1, O 130 (InZn3)", "r²SCAN": -0.37, "LAK": -0.38, "HSE06": -0.38}, {"member": "cell 1, O 138 (Ga2Zn2)", "r²SCAN": 0.56, "LAK": 0.58, "HSE06": 0.6}, {"member": "cell 1, O 144 (GaZn3)", "r²SCAN": 0.08, "LAK": 0.08, "HSE06": 0.08}, {"member": "cell 1, O 146 (Zn3)", "r²SCAN": -0.7, "LAK": -0.7, "HSE06": -0.75}, {"member": "cell 1, O 89 (InGaZn2)", "r²SCAN": -0.08, "LAK": -0.08, "HSE06": -0.06}, {"member": "cell 1, O 95 (Ga2Zn)", "r²SCAN": 0.26, "LAK": 0.27, "HSE06": 0.3}, {"member": "cell 2, O 100 (GaZn2)", "r²SCAN": -0.2, "LAK": -0.2, "HSE06": -0.22}, {"member": "cell 2, O 103 (Ga2Zn2)", "r²SCAN": 0.11, "LAK": 0.11, "HSE06": 0.1}, {"member": "cell 2, O 108 (Ga2Zn)", "r²SCAN": 0.36, "LAK": 0.38, "HSE06": 0.4}, {"member": "cell 2, O 109 (GaZn2)", "r²SCAN": -0.1, "LAK": -0.09, "HSE06": -0.11}, {"member": "cell 2, O 113 (InGaZn2)", "r²SCAN": 0.46, "LAK": 0.46, "HSE06": 0.49}, {"member": "cell 2, O 123 (GaZn3)", "r²SCAN": -0.22, "LAK": -0.24, "HSE06": -0.25}, {"member": "cell 2, O 130 (InZn3)", "r²SCAN": -0.4, "LAK": -0.44, "HSE06": -0.43}, {"member": "cell 2, O 99 (InGa2)", "r²SCAN": 0.69, "LAK": 0.72, "HSE06": 0.73}, {"member": "cell 3, O 118 (InGaZn2)", "r²SCAN": 0.02, "LAK": 0.03, "HSE06": 0.03}, {"member": "cell 3, O 122 (Ga3)", "r²SCAN": 0.78, "LAK": 0.82, "HSE06": 0.82}, {"member": "cell 3, O 142 (InZn3)", "r²SCAN": -0.83, "LAK": -0.88, "HSE06": -0.87}, {"member": "cell 3, O 146 (GaZn3)", "r²SCAN": 0.18, "LAK": 0.15, "HSE06": 0.17}, {"member": "cell 3, O 147 (GaZn2)", "r²SCAN": -0.19, "LAK": -0.18, "HSE06": -0.22}, {"member": "cell 3, O 148 (Ga3)", "r²SCAN": 0.43, "LAK": 0.45, "HSE06": 0.46}, {"member": "cell 3, O 92 (InGaZn2)", "r²SCAN": 0.11, "LAK": 0.08, "HSE06": 0.13}, {"member": "cell 3, O 96 (InGaZn)", "r²SCAN": -0.14, "LAK": -0.12, "HSE06": -0.15}, {"member": "cell 4, O 101 (Ga2Zn)", "r²SCAN": 0.51, "LAK": 0.53, "HSE06": 0.56}, {"member": "cell 4, O 115 (InGaZn)", "r²SCAN": -0.24, "LAK": -0.22, "HSE06": -0.24}, {"member": "cell 4, O 120 (GaZn3)", "r²SCAN": 0.26, "LAK": 0.25, "HSE06": 0.25}, {"member": "cell 4, O 122 (GaZn3)", "r²SCAN": 0.04, "LAK": 0.03, "HSE06": 0.04}, {"member": "cell 4, O 123 (InZn2)", "r²SCAN": -0.58, "LAK": -0.57, "HSE06": -0.59}, {"member": "cell 4, O 127 (InGaZn2)", "r²SCAN": -0.24, "LAK": -0.27, "HSE06": -0.26}, {"member": "cell 4, O 77 (Ga2Zn)", "r²SCAN": 0.3, "LAK": 0.33, "HSE06": 0.31}, {"member": "cell 4, O 82 (Zn4)", "r²SCAN": -0.13, "LAK": -0.15, "HSE06": -0.15}, {"member": "cell 5, O 108 (InGaZn)", "r²SCAN": 0.12, "LAK": 0.12, "HSE06": 0.13}, {"member": "cell 5, O 112 (Ga2Zn)", "r²SCAN": 0.67, "LAK": 0.68, "HSE06": 0.69}, {"member": "cell 5, O 136 (InZn4)", "r²SCAN": 0.14, "LAK": 0.12, "HSE06": 0.13}, {"member": "cell 5, O 144 (InZn3)", "r²SCAN": -0.01, "LAK": -0.03, "HSE06": -0.02}, {"member": "cell 5, O 149 (GaZn3)", "r²SCAN": -0.1, "LAK": -0.12, "HSE06": -0.12}, {"member": "cell 5, O 152 (Ga2Zn)", "r²SCAN": 0.33, "LAK": 0.37, "HSE06": 0.35}, {"member": "cell 5, O 82 (InGaZn2)", "r²SCAN": -0.48, "LAK": -0.49, "HSE06": -0.5}, {"member": "cell 5, O 98 (InGa2)", "r²SCAN": 0.36, "LAK": 0.39, "HSE06": 0.38}, {"member": "cell 6, O 108 (Zn4)", "r²SCAN": 0.1, "LAK": 0.07, "HSE06": 0.08}, {"member": "cell 6, O 140 (GaZn3)", "r²SCAN": 0.01, "LAK": -0.01, "HSE06": 0.01}, {"member": "cell 6, O 143 (Ga2Zn)", "r²SCAN": 0.69, "LAK": 0.71, "HSE06": 0.72}, {"member": "cell 6, O 76 (Zn4)", "r²SCAN": -0.1, "LAK": -0.11, "HSE06": -0.1}, {"member": "cell 6, O 79 (In2GaZn)", "r²SCAN": -0.28, "LAK": -0.27, "HSE06": -0.28}, {"member": "cell 6, O 87 (InGa2)", "r²SCAN": -0.24, "LAK": -0.23, "HSE06": -0.25}, {"member": "cell 6, O 91 (InGaZn)", "r²SCAN": -0.35, "LAK": -0.34, "HSE06": -0.35}, {"member": "cell 6, O 92 (GaZn2)", "r²SCAN": 0.11, "LAK": 0.12, "HSE06": 0.1}, {"member": "cell 7, O 106 (InGaZn)", "r²SCAN": -0.35, "LAK": -0.32, "HSE06": -0.34}, {"member": "cell 7, O 112 (GaZn3)", "r²SCAN": -0.54, "LAK": -0.58, "HSE06": -0.56}, {"member": "cell 7, O 127 (Ga2Zn)", "r²SCAN": 0.13, "LAK": 0.14, "HSE06": 0.16}, {"member": "cell 7, O 134 (InGaZn)", "r²SCAN": 0.21, "LAK": 0.25, "HSE06": 0.24}, {"member": "cell 7, O 146 (GaZn2)", "r²SCAN": -0.07, "LAK": -0.09, "HSE06": -0.07}, {"member": "cell 7, O 149 (InZn2)", "r²SCAN": -0.64, "LAK": -0.66, "HSE06": -0.66}, {"member": "cell 7, O 71 (GaZn2)", "r²SCAN": -0.39, "LAK": -0.38, "HSE06": -0.4}, {"member": "cell 7, O 97 (In2Zn)", "r²SCAN": -1.23, "LAK": -1.22, "HSE06": -1.24}, {"member": "cell 8, O 104 (InZn3)", "r²SCAN": -0.41, "LAK": -0.42, "HSE06": -0.44}, {"member": "cell 8, O 105 (InZn3)", "r²SCAN": -0.01, "LAK": -0.02, "HSE06": 0.01}, {"member": "cell 8, O 109 (InZn2)", "r²SCAN": -1.02, "LAK": -1.02, "HSE06": -1.07}, {"member": "cell 8, O 110 (GaZn3)", "r²SCAN": 0.42, "LAK": 0.43, "HSE06": 0.45}, {"member": "cell 8, O 120 (GaZn2)", "r²SCAN": -0.17, "LAK": -0.15, "HSE06": -0.18}, {"member": "cell 8, O 152 (GaZn2)", "r²SCAN": -0.33, "LAK": -0.35, "HSE06": -0.35}, {"member": "cell 8, O 86 (Ga2Zn2)", "r²SCAN": 1.3, "LAK": 1.3, "HSE06": 1.36}, {"member": "cell 8, O 99 (GaZn2)", "r²SCAN": -0.14, "LAK": -0.12, "HSE06": -0.14}], "agreement": {"margin": 0.05, "all methods": {"on_each_member's_sign": {"agree": 58, "disagree": 0, "too_close_to_tell": 6}, "on_each_pair's_order": {"agree": 1851, "disagree": 0, "too_close_to_tell": 165}}, "LAK against r²SCAN": {"on_each_member's_sign": {"agree": 58, "disagree": 0, "too_close_to_tell": 6}, "on_each_pair's_order": {"agree": 1855, "disagree": 0, "too_close_to_tell": 161}, "mean_difference": 0.000625, "mean_absolute_difference_as_percent_of_the_mean_size": 4.9, "mean_absolute_difference_in_changes_between_members_as_percent_of_their_mean_size": 4.7}, "HSE06 against r²SCAN": {"on_each_member's_sign": {"agree": 58, "disagree": 0, "too_close_to_tell": 6}, "on_each_pair's_order": {"agree": 1870, "disagree": 0, "too_close_to_tell": 146}, "mean_difference": 0.000469, "mean_absolute_difference_as_percent_of_the_mean_size": 6.1, "mean_absolute_difference_in_changes_between_members_as_percent_of_their_mean_size": 5.9}}}, {"quantity": "the Zn 2p shift of an atom drawn at random, with the hole, in eV", "methods_and_checks": ["Plane-wave PAW DFT in VASP 6.6.1, with the potentials In_d, Ga_d_GW, Zn, O and H, at 450 eV, in a periodic amorphous cell of about 72 metal atoms, made self-consistent at the one k-point (¼, ¼, ¼). Each run begins with a rough one in PBEsol, which in a charged cell gives a BRMIX warning, as it starts from neutral atoms. Every run is a single point at a structure that r²SCAN relaxed in our DFT code, in a cell that a learned potential had quenched. r²SCAN and LAK are meta-GGAs, and HSE06 is a screened hybrid. A shift is a core electron's binding energy, as XPS sees it, less its element's mean in the perfect cell. An initial-state shift has no hole, and is that of the depth of r²SCAN's 1s level, for the metals too. A shift with the hole comes from the cost in total energy of taking an electron from one atom's O 1s, In 3d, Ga 2p or Zn 2p shell and out of the cell, while the valence electrons relax, without spin, and the atoms and the other core electrons are held. That cost less the 1s level's depth is set against its mean over eight O, or two atoms of that metal, drawn at random from the perfect cell, and the difference is added to the initial-state shift. So a cell's drawn atoms of one element have the same mean shift in every method, and the methods' agreement on the metals is partly by construction. The crystals were relaxed in r²SCAN in VASP, and then run likewise. In, Ga and Zn count as bonded to O within 2.65, 2.35 and 2.5 Å, and to H within 2.45, 2.2 and 2.25, and H to O within 1.3. An initial-state shift can have the wrong sign beside a defect: in our first 450 or so defects, r²SCAN's hole added 0.4 to 1.0 eV at a hydroxyl, and took 0.3 to 1.0 eV from a metal with trapped electrons, 0.2 ± 0.1 from a hydride's metal and 0.1 ± 0.2 from an O beside a vacancy. Beside a charged defect that was alone, with no free carriers, the shifts would be roughly 0.2 eV higher for each positive charge and lower for each negative one, which can be 100% of them, and that isn't added. The few drawn atoms leave the zero of the shifts with a hole unsure by about 0.04 eV, or 8% of a shift of 0.5 eV. In five defects' cells, a cutoff of 600 eV or four k-points moved r²SCAN's shifts by at most 0.01 eV, or 2% of their mean size. Between gases, such shifts were within about 5% of those of PySCF with all electrons, though each metal had only two or three gases. No larger cell was tried, and no second code has repeated a film. Against hydroxyls' measured O 1s shifts in eight crystalline hydroxides and oxyhydroxides, r²SCAN's were 14% (0.16 eV) off on average, mostly too small, which passes our bar of 25%. LAK's and HSE06's were 12% off. In amorphous InGaZnO₄, ZnGa₂O₄ and ZnAl₂O₄, seven separations of O 1s from a metal's line, less the same in that metal's own oxide, were 92% (0.23 eV) off in r²SCAN, which misses that bar, though the sources themselves scatter by 0.1 to 0.3 eV. The shifts of metal–metal bonds in GaSe and InSe had the right sign and were 33% too small, but are too few for a test. No shift at a vacancy or a hydride was checked."], "members": [{"member": "cell 1, Zn 66 (4 O)", "r²SCAN": -0.07, "LAK": -0.09, "HSE06": -0.09}, {"member": "cell 1, Zn 68 (4 O)", "r²SCAN": 0.6, "LAK": 0.63, "HSE06": 0.62}, {"member": "cell 2, Zn 35 (5 O)", "r²SCAN": 0.0, "LAK": 0.02, "HSE06": 0.0}, {"member": "cell 2, Zn 49 (4 O)", "r²SCAN": 0.01, "LAK": -0.01, "HSE06": 0.01}, {"member": "cell 3, Zn 39 (4 O)", "r²SCAN": 0.0, "LAK": 0.01, "HSE06": 0.02}, {"member": "cell 3, Zn 49 (4 O)", "r²SCAN": -0.25, "LAK": -0.25, "HSE06": -0.26}, {"member": "cell 4, Zn 54 (4 O)", "r²SCAN": 0.53, "LAK": 0.56, "HSE06": 0.57}, {"member": "cell 4, Zn 56 (4 O)", "r²SCAN": -0.37, "LAK": -0.4, "HSE06": -0.4}, {"member": "cell 5, Zn 58 (4 O)", "r²SCAN": 0.47, "LAK": 0.46, "HSE06": 0.48}, {"member": "cell 5, Zn 63 (4 O)", "r²SCAN": -0.04, "LAK": -0.03, "HSE06": -0.05}, {"member": "cell 6, Zn 32 (4 O)", "r²SCAN": 0.07, "LAK": 0.07, "HSE06": 0.07}, {"member": "cell 6, Zn 61 (4 O)", "r²SCAN": 0.0, "LAK": 0.0, "HSE06": 0.0}, {"member": "cell 7, Zn 38 (4 O)", "r²SCAN": 0.44, "LAK": 0.45, "HSE06": 0.45}, {"member": "cell 7, Zn 42 (4 O)", "r²SCAN": 0.15, "LAK": 0.15, "HSE06": 0.15}, {"member": "cell 8, Zn 38 (4 O)", "r²SCAN": -0.52, "LAK": -0.53, "HSE06": -0.53}, {"member": "cell 8, Zn 53 (4 O)", "r²SCAN": -0.23, "LAK": -0.22, "HSE06": -0.22}], "agreement": {"margin": 0.05, "all methods": {"on_each_member's_sign": {"agree": 11, "disagree": 0, "too_close_to_tell": 5}, "on_each_pair's_order": {"agree": 104, "disagree": 0, "too_close_to_tell": 16}}, "LAK against r²SCAN": {"on_each_member's_sign": {"agree": 11, "disagree": 0, "too_close_to_tell": 5}, "on_each_pair's_order": {"agree": 106, "disagree": 0, "too_close_to_tell": 14}, "mean_difference": 0.00188, "mean_absolute_difference_as_percent_of_the_mean_size": 5.6, "mean_absolute_difference_in_changes_between_members_as_percent_of_their_mean_size": 5.4}, "HSE06 against r²SCAN": {"on_each_member's_sign": {"agree": 11, "disagree": 0, "too_close_to_tell": 5}, "on_each_pair's_order": {"agree": 105, "disagree": 0, "too_close_to_tell": 15}, "mean_difference": 0.00187, "mean_absolute_difference_as_percent_of_the_mean_size": 5.1, "mean_absolute_difference_in_changes_between_members_as_percent_of_their_mean_size": 5.1}}}]}